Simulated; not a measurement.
{"formula": "Ca2RhSn6", "space_group": "Amm2", "property": "electric field gradients and quadrupole couplings", "method": {"name": "r²SCAN", "program": "dft", "known_error": "In our tests on 74 crystals, 83 quadrupole couplings of various elements lay typically 10% from the measured ones, and within 25% four times in five, though small ones can be far off."}, "notes": ["The gradients are for atoms at rest. Vzz is the tensor's principal value of largest size. A coupling is the size of eQVzz/h, for the isotope's tabulated quadrupole moment Q (Stone, IAEA, INDC(NDS)-0833, 2021). A site's number counts its element's sites in the structure's order.", "Spin–orbit coupling is left out, which can move the gradients at and beside Sn. In our tests it moved some heavy elements' by next to nothing, and Bi's in Bi₂Se₃ by over half.", "The remaining notes are on the crystal's structure and ground state.", "r²SCAN puts grey tin, the reference for Sn, about 0.1 eV per atom too far below white tin, the metal (against the real difference in Mehl et al., arXiv:2010.07168). So a metal's formation energy can be about 0.1 eV too high for each Sn atom, as our fit to measured intermetallics also finds, with a wide scatter. That changes its energy above the hull only where elemental Sn is a competing phase."], "structure": {"cell": {"a": 4.488, "b": 4.403, "c": 24.456}, "sites": [["Ca", "2a", 0, 0, 0], ["Ca", "2a", 0, 0, 0.3355], ["Rh", "2b", 0.5, 0, 0.5543], ["Sn", "2a", 0, 0, 0.6112], ["Sn", "2a", 0, 0, 0.7293], ["Sn", "2b", 0.5, 0, 0.1127], ["Sn", "2b", 0.5, 0, 0.2313], ["Sn", "2b", 0.5, 0, 0.449], ["Sn", "2b", 0.5, 0, 0.8752]], "relaxed_in": "r²SCAN", "starting_structure": "a calculated one from the Alexandria database"}, "values": {"sites": {"Ca1": {"Vzz_1e21_V_per_m2": 1.57, "asymmetry": 0.24, "Vzz_axis": "along c", "isotope": "43Ca", "quadrupole_coupling_size_MHz": 1.55, "highest_NQR_line_MHz": 0.331}, "Ca2": {"Vzz_1e21_V_per_m2": -0.58, "asymmetry": 0.19, "Vzz_axis": "along b", "isotope": "43Ca", "quadrupole_coupling_size_MHz": 0.576, "highest_NQR_line_MHz": 0.123}, "Rh": {"Vzz_1e21_V_per_m2": -4.31, "asymmetry": 0.33}, "Sn1": {"Vzz_1e21_V_per_m2": 19.0, "asymmetry": 0.1}, "Sn2": {"Vzz_1e21_V_per_m2": -11.4, "asymmetry": 0.33}, "Sn3": {"Vzz_1e21_V_per_m2": 17.5, "asymmetry": 0.16}, "Sn4": {"Vzz_1e21_V_per_m2": -11.0, "asymmetry": 0.59}, "Sn5": {"Vzz_1e21_V_per_m2": -7.81, "asymmetry": 0.15}, "Sn6": {"Vzz_1e21_V_per_m2": -5.62, "asymmetry": 0.22}}}, "ground_state": {"method": "r²SCAN", "program": "dft", "energy_above_hull_meV_per_atom": 84, "magnetic_order": "none"}, "notes_on_the_results": {"notes": ["At Rh, Sn1, Sn2, Sn3, Sn4, Sn5 and Sn6, a coarser mesh of k-points may change the gradient by up to a quarter, or by 0.04 × 10²¹ V/m² where it is small."]}, "run_times": {"this_property": ["r²SCAN single point with electric field gradients, 2 runs (9 atoms): 15 s (800 k-points) and 25 s (1,760 k-points) on 16 vCPUs (AMD EPYC)."]}}